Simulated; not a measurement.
{"formula": "C10S2Cl6", "space_group": "Pc", "property": "refractive index and optical absorption", "method": {"name": "r²SCAN+rVV10 by independent particles, moved to HSE06's gap, without excitons, local fields, phonons or spin–orbit coupling", "program": "dft", "known_error": "In our tests on three crystals of molecules or rare-gas atoms the refractive index was 6 to 9% too high, partly because their relaxed cells are denser than the measured ones."}, "notes": ["Local fields, which are strong in a molecule or a molecular ion, would lower the index most along its bonds, and can halve the birefringence.", "The onsets rest on HSE06's gap, which is too narrow in such crystals, and leave out excitons, which lower a real edge and so take back much of that error, or reverse it. In our two tests, that gap lay 0.3 and 0.4 eV above the measured edge of absorption.", "The remaining notes are on the crystal's structure and ground state.", "In a crystal of molecules, the gap in r²SCAN+rVV10 was typically 35 to 45% narrower than by G₀W₀ in our tests."], "structure": {"cell": {"a": 10.621, "b": 3.775, "c": 17.59, "beta": 120.99}, "sites": [["C", "2a", 0, 0.0169, 0], ["C", "2a", 0.037, 0.2738, 0.1379], ["C", "2a", 0.0927, 0.1359, 0.0875], ["C", "2a", 0.567, 0.3138, 0.0103], ["C", "2a", 0.6369, 0.1858, 0.9682], ["C", "2a", 0.6526, 0.4498, 0.0967], ["C", "2a", 0.7913, 0.1795, 0.0123], ["C", "2a", 0.8056, 0.4559, 0.1408], ["C", "2a", 0.8503, 0.0351, 0.9635], ["C", "2a", 0.882, 0.3095, 0.1009], ["S", "2a", 0.5399, 0.0256, 0.8602], ["S", "2a", 0.7275, 0.1189, 0.3573], ["Cl", "2a", 0.067, 0.1539, 0.4374], ["Cl", "2a", 0.1648, 0.3868, 0.2454], ["Cl", "2a", 0.2779, 0.1071, 0.1301], ["Cl", "2a", 0.379, 0.2995, 0.9557], ["Cl", "2a", 0.5621, 0.388, 0.6466], ["Cl", "2a", 0.8936, 0.3456, 0.7434]], "relaxed_in": "r²SCAN+rVV10", "starting_structure": "a calculated one from the Materials Cloud three-dimensional crystals database, as copied in the data set Massive Atomic Diversity"}, "values": {"refractive_index_at_long_wavelengths": 2.1, "electronic_permittivity": 4.41, "refractive_index_at_589_nm": 2.29, "refractive_index_at_589_nm_by_polarisation": {"along b": 1.87, "at 23° from c": 2.41, "at 54° from a": 2.55}, "birefringence_at_long_wavelengths": 0.526, "birefringence_at_589_nm": 0.685, "abbe_number": null, "onset_of_direct_absorption_at_1_per_μm_eV": 2.73, "onset_above_band_gap_eV": 0.01, "onset_of_direct_absorption_at_10_per_μm_eV": 2.78, "direct_absorption_at_589_nm_per_μm": 0, "efficiency_of_an_ideal_solar_cell_0.5_μm_thick_by_direct_absorption_percent": 7.9}, "ground_state": {"method": "r²SCAN+rVV10", "program": "dft", "energy_above_hull_meV_per_atom": 144, "magnetic_order": "none"}, "notes_on_the_results": {"notes": ["Every transition is moved up by 0.59 eV, which makes the least direct gap 2.73 eV, as in HSE06. That is also its band gap.", "The transition across r²SCAN+rVV10's least direct gap, at Γ, is weak: its Kane energy 2|p|²/m is 0.13 eV, as a mean over polarisations. The first transition at that point whose mean Kane energy is 1 eV or more lies 0.09 eV higher. But absorption is strong just above that gap, so the transition across the least direct gap doesn't describe the edge.", "Some polarisation reaches 1 per μm at 2.73 eV, and at 2.86 eV all of them do, a spread of 0.13 eV. The first polarisation lies along b and the last at 12° from a, 90° apart.", "Up to 10 eV, the mean ε₂, smoothed by 0.1 eV, has 5 peaks, of which the lowest in energy and the most prominent are 6.0 at 2.9 eV, 4.9 at 3.4 eV, 4.1 at 4.4 eV and 4.0 at 6.1 eV.", "The mean index rises by 0.3137 from 656 to 486 nm, for an Abbe number of 4.1, which doesn't count, since the crystal absorbs at or near those wavelengths.", "Sunlight (AM1.5G) offers 3.8 mA/cm² above the band gap of 2.73 eV, of which a film 500 nm thick on a mirror, with no reflection at its front, absorbs 3.5. With only the radiative loss of a perfect absorber with that gap, a film's efficiency would be 7.9%."]}, "run_times": {"this_property": ["HSE06 single point with band energies (36 atoms, 18 k-points, bands at 9 k-points): 56 s on 32 vCPUs (Intel Xeon).", "r²SCAN+rVV10 single point with independent-particle optics (36 atoms, 30 k-points, 216 bands, k·p interpolation between the k-points): 65 s on 16 vCPUs (Intel Xeon).", "r²SCAN+rVV10 single point with independent-particle optics (36 atoms, 30 k-points, 1 k-point for the optics, 54 empty bands): 41 s on 16 vCPUs (Intel Xeon).", "Together these used 58 vCPU-minutes."]}}